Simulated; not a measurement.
{"formula": "TlTaOBr4", "space_group": "C2", "property": "orbital make-up of the electronic states", "method": {"name": "r²SCAN+rVV10, with Löwdin's projections of the states", "program": "our DFT code", "known_error": "In our tests on 61 crystals, our DFT code and VASP agreed within 0.05 eV on a centre and 1 point on a share nine times in ten, but another choice of orbitals often changes a share by 10 to 60% of itself, and typically moves a centre by 0.1 eV, or by 0.3 for an early metal's d and 0.7 for a metal's p."}, "notes": ["Our DFT code projects the states on free atoms' orbitals, made orthogonal by Löwdin's method, and our own script averages over energy, so counts and shares are approximate.", "A shell's centre is the mean energy of the middle 80% of its filled states, over all its element's atoms, and its marks are the means around their 10% and 90% points. Its count includes its share of the bonds, so a formally empty shell has one too.", "What a shell has below the lowest energy that is counted, as in the 2s bands of N, O and F, is left out, so its count can be short.", "Energies are from the valence-band top, and states are counted down to −12 eV, or −17 for Tl 6s. A shell may have gaps between its marks, so its centre is a mean and needn't be a level. Weight in a distant band can pull a mark far out, and the centre too.", "The shares of the highest filled and the lowest empty state are means over any states that are degenerate with them. Those within 0.3 eV can differ, since a flatter band nearby can outweigh that state.", "The rest of the states lies in shells that aren't named, such as most elements' outer s, or in no orbital, as between the atoms. Most metals' empty p shells aren't projected on, so their neighbours' counts and shares take in part of that weight.", "These states are calculated without spin–orbit coupling, which would split Br 4p, Ta 5d and Tl 6p.", "The remaining notes are on the crystal's structure and ground state.", "The gap of a halide in r²SCAN+rVV10 is typically 25 to 35% too narrow, by our tests."], "values": {"filled_shells": {"Tl 6s": {"electrons_per_atom": 1.9, "centre_eV": -3.56, "lower_mark_eV": -5.2, "upper_mark_eV": -0.6}, "Tl 6p": {"electrons_per_atom": 0.6, "centre_eV": -2.61, "lower_mark_eV": -4.5, "upper_mark_eV": -1.3}, "Ta 5d": {"electrons_per_atom": 2.7, "centre_eV": -3.71, "lower_mark_eV": -5.4, "upper_mark_eV": -1.8}, "O 2p": {"electrons_per_atom": 4.8, "centre_eV": -3.76, "lower_mark_eV": -6.0, "upper_mark_eV": -1.5}, "Br 4p": {"electrons_per_atom": 5.3, "centre_eV": -2.06, "lower_mark_eV": -4.0, "upper_mark_eV": -0.8}}, "shares_within_0.3_eV_of_the_valence_band_top_percent": {"Br 4p": 70, "Tl 6s": 25, "Ta 5d": 2, "O 2p": 1, "the rest": 1}, "shares_within_0.3_eV_of_the_conduction_band_bottom_percent": {"Ta 5d": 70, "Tl 6p": 15, "Br 4p": 12, "Tl 6s": 1, "the rest": 3}, "shares_of_the_highest_filled_state_percent": {"Br 4p": 74, "Tl 6s": 26, "the rest": 1}, "shares_of_the_lowest_empty_state_percent": {"Ta 5d": 70, "Tl 6p": 21, "Br 4p": 6, "the rest": 3}}, "structure": {"cell": {"a": 13.166, "b": 3.88, "c": 7.711, "beta": 107.64}, "sites": [["Tl", "2a", 0, 0, 0], ["Ta", "2b", 0, 0.4738, 0.5], ["O", "2b", 0, 0.9977, 0.5], ["Br", "4c", 0.1413, 0.5045, 0.3373], ["Br", "4c", 0.146, 0.504, 0.8059]], "relaxed_in": "r²SCAN+rVV10", "starting_structure": "a calculated one from the Open Quantum Materials Database"}, "ground_state": {"method": "r²SCAN+rVV10", "program": "our DFT code", "energy_above_hull_meV_per_atom": 0, "magnetic_order": "none"}, "run_times": {"this_property": ["Our DFT code, r²SCAN+rVV10 single point with density of states (7 atoms, 196 k-points, 1,800-point k-mesh for the density of states): 28 s on 16 vCPUs (AMD EPYC)."]}}